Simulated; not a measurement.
{"formula": "Ag2Mo2O7", "space_group": "P-1", "property": "the electronic and static permittivities, Born charges and optical vibrations at Γ", "method": {"name": "the dielectric response, starting from the crystal as relaxed in HSEsol", "program": "our DFT code", "run_in": "HSEsol", "as_run": ["Our DFT code calculated the response to a field and the vibrations at Γ by perturbation theory in HSEsol, for the relaxed crystal. The force constants come from a coarser k-mesh than usual, and are corrected by the change that r²SCAN shows between the two."], "by_quantity": ["birefringence: HSEsol, of the electrons alone, at long wavelengths; in size", "refractive index: HSEsol, of the electrons alone, at long wavelengths"], "in_general": "Perturbation theory gives the electronic permittivity and, except in most magnets, the Born charges. Where it can't take the ground state's functional, another stands in. Harmonic vibrations give the ions' part. Against measurements, r²SCAN's electronic permittivity was typically 5% off (HSE06's 2%), at worst 31% high or 66% low, and the top frequency 3%. Across 120 crystals, r²SCAN's static permittivity was typically 4% off below 20, and 21% above. Our DFT code gives the electrons' response and force constants. A repeat uses VASP. Our own scripts take slopes where runs give only forces or Berry phases, impose symmetry and sum rules, find the modes, and apply Gonze and Lee's formulas."}, "notes": ["Our DFT code calculated the response to a field and the vibrations at Γ by perturbation theory in HSEsol, for the relaxed crystal. The force constants come from a coarser k-mesh than usual, and are corrected by the change that r²SCAN shows between the two."], "structure": {"cell": {"a": 5.989, "b": 7.565, "c": 7.61, "alpha": 111.8, "beta": 92.94, "gamma": 111.67}, "sites": [["Ag", "2i", 0.2321, 0.2361, 0.2366], ["Ag", "2i", 0.2291, 0.7375, 0.5427], ["Mo", "2i", 0.2325, 0.7237, 0.0373], ["Mo", "2i", 0.3306, 0.3206, 0.7512], ["O", "2i", 0.0779, 0.3789, 0.8964], ["O", "2i", 0.1271, 0.7323, 0.8267], ["O", "2i", 0.1733, 0.0574, 0.67], ["O", "2i", 0.2511, 0.3844, 0.5685], ["O", "2i", 0.3568, 0.65, 0.2668], ["O", "2i", 0.3612, 0.9813, 0.2012], ["O", "2i", 0.5002, 0.3416, 0.0348]], "relaxed_in": "HSEsol", "starting_structure": "a measured one from the Crystallography Open Database"}, "values": {"electronic_permittivity": 4.68, "static_permittivity": 16.4, "refractive_index": 2.163, "birefringence": 0.166, "lowest_optical_vibration_at_Γ_in_cm⁻¹": 37, "highest_vibration_at_Γ_without_the_longitudinal_shift_in_cm⁻¹": 984, "highest_vibration_at_Γ_with_the_longitudinal_shift_in_cm⁻¹": 1009}, "notes_on_the_results": {"notes": ["Electronic permittivity ε∞, with the ions held: principal values of 4.32, 4.66 and 5.04, with a mean of 4.68. Well below the gap and above the vibrations, the mean gives a refractive index of 2.163, and the birefringence is 0.166.", "Born charges in e, as means over directions, with their range over an element's sites: Ag +1.38 to +1.45, Mo +5.58 to +5.82, O −2.73 to −1.47.", "Static permittivity, with the ions free and the cell held: principal values of 9.90, 15.3 and 23.9, with a mean of 16.4. Of the 11.7 that the ions add to the mean, 2.71 comes from the vibration at 56 cm⁻¹ (kinetic energy 75% Ag, 13% Mo and 12% O), 1.30 from that at 53 cm⁻¹ (80% Ag and 11% Mo) and 1.27 from that at 40 cm⁻¹ (90% Ag). The polar vibrations' mean frequency, weighted by what each adds and taken over inverse squares, is 71 cm⁻¹.", "Optical vibrations at Γ, without the longitudinal shift, run from 37 to 984 cm⁻¹, and number 63. The lowest one's kinetic energy is 79% Ag and 12% Mo, and the highest one's 89% O and 11% Mo. With the field that a long polar wave brings, the highest frequency in any direction is 1009 cm⁻¹."]}, "run_times": {"this_calculation": ["Our DFT code, HSEsol DFPT Γ-point phonons with their ground state (22 atoms, 18 k-points): 53 min on 16 vCPUs (AMD EPYC).", "Our DFT code, r²SCAN DFPT Γ-point phonons with their ground state, 2 runs (22 atoms): 67 s (18 k-points) and 2.9 min (64 k-points) on 16 vCPUs (Intel Xeon).", "Our DFT code, HSEsol single point (22 atoms, 18 k-points): 85 s on 16 vCPUs (Intel Xeon).", "Our DFT code, HSEsol DFPT permittivity and Born charges with their ground state (22 atoms, 18 k-points): 7.9 min on 16 vCPUs (Intel Xeon).", "Together these used 18 vCPU-hours."]}}